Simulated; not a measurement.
{"formula": "Zr3Pd2Zn", "space_group": "P4mm", "property": "magnetic ground state among collinear orders", "method": {"name": "r²SCAN", "program": "dft", "known_error": "On metals with no moment on V to Ni or in an f shell in our tests, it told rightly whether a magnet has a net moment or is an antiferromagnet in 4 of 7, gave moments to 7 of 18 that have no magnetic order, and made weak magnets' moments several times too large. Its competing phases and elements may have used any of our builds. Put on one zero, their energies agreed within 0.13 meV per atom in nine of ten, but about one magnetic run in fifty ended in another state."}, "notes": ["The moments are spins alone, and a site's is that within a sphere whose radius is about 0.4 of its atom's shortest bond.", "A label such as Zr1 counts that element's sites, in the structure's order."], "caution": "Some of these results are doubtful; see the notes after them.", "structure": {"cell": {"a": 3.303, "c": 10.188}, "sites": [["Zr", "1a", 0, 0, 0], ["Zr", "1a", 0, 0, 0.341], ["Zr", "1b", 0.5, 0.5, 0.5429], ["Pd", "1a", 0, 0, 0.7048], ["Pd", "1b", 0.5, 0.5, 0.1747], ["Zn", "1b", 0.5, 0.5, 0.8345]], "relaxed_in": "r²SCAN", "starting_structure": "a calculated one from the Open Quantum Materials Database"}, "values": {"magnetic_order": "ferromagnetic", "kind_of_order_is_decided_in_this_method": false, "net_moment_μB_per_formula_unit": 0.6, "magnetisation_T": 0.063, "site_moments_μB": {"Zr1": 0.32, "Pd2": 0.05}, "spin_polarisation_at_fermi_level_percent": -22, "list_of_orders": [{"order": "spins opposed in all of the Zr1–Zr1 pairs at 10.19 Å", "energy_meV_per_magnetic_atom": -1.1}, {"order": "parallel spins", "energy_meV_per_magnetic_atom": 0}, {"order": "no moments", "energy_meV_per_magnetic_atom": 14.5}]}, "ground_state": {"method": "r²SCAN", "program": "dft", "energy_above_hull_meV_per_atom": 56}, "notes_on_the_results": {"notes": ["By their coarse meshes of k-points, the list's energies can be several meV off.", "The polarisation is averaged over about 0.1 eV, and is negative since it favours the minority spin.", "The magnetic order is undecided, since the lowest states are too close to rank with confidence. One of them has opposed spins and no net moment, and the values are for another. DFT often gives a metal weak moments that the real one lacks, so this one's may not be real.", "This is the lowest state found from eight collinear starts. The list's distances and energies, per magnetic atom, are from rougher runs with fewer k-points, on the structure relaxed from parallel spins. With the full k-points, and relaxed only where that promised a gain, the best other state lies 0.4 meV per magnetic atom higher. The atoms that count as magnetic here are 1/3 of the Zr."]}}